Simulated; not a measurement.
{"formula": "Sb", "space_group": "R-3m", "property": "formation and cohesive energy", "units": {"cohesive energy": "eV per atom"}, "notes": ["The measured volume is a single paper's, mostly at room temperature, and other papers' can differ from it by 1 or 2%.", "These energies are for 0 K, without zero-point motion, and without spin–orbit coupling unless their method names it.", "The starting structure is a measured one from the Crystallography Open Database, with 2 atoms in the primitive cell.", "A method without structure_from relaxed the crystal itself. Its time sums all of its runs on this crystal, with any search of magnetic orders. A method with structure_from starts from that ground state, whose runs its time leaves out, and so does one with relaxed_again_from, which then relaxes the crystal by its own method. Runs on elements and free atoms, which many crystals share, are mostly left out too. Machines differ, so like runs' times can differ severalfold. K-points are counted before symmetry."], "calculated": {"meta-GGAs": [{"method": "r²SCAN", "program": "our DFT code", "values": {"cohesive energy": 2.55}, "volume_above_measured_percent": 4.6, "vCPU_hours": 0.15, "longest_run": "Our DFT code, r²SCAN relaxation (2 atoms, 15×15×15 k-mesh, 5 steps): 42 s on 4 vCPUs (Intel Xeon)"}, {"method": "r²SCAN", "program": "VASP 6.6.1", "values": {"cohesive energy": 2.54}, "volume_above_measured_percent": 4.7}, {"method": "r²SCAN+rVV10", "program": "our DFT code", "values": {"cohesive energy": 2.8}, "volume_above_measured_percent": 1.5, "vCPU_hours": 0.34, "longest_run": "Our DFT code, r²SCAN+rVV10 relaxation (2 atoms, 12×12×12 k-mesh, 6 steps): 57 s on 4 vCPUs (AMD EPYC)"}]}}